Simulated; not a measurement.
{"formula": "Mn2WSi", "space_group": "Fm-3m", "property": "optical response and colour of a metal", "method": {"name": "r²SCAN", "program": "dft", "known_error": "In our tests on 21 metals, its reflectance near 633 nm missed the measured one by 4 percentage points in the median, but by 19 to 28 in copper, TiN and AuAl₂, and in an earlier test by 38 in VN."}, "notes": ["The spectrum is that of independent particles, without local fields or spin–orbit coupling. The free electrons' damping isn't calculated, but taken as 0.1 eV. The transitions between bands are smeared by 0.1 eV, and their lifetimes, which would smooth peaks and dips, are left out.", "A reflectance is a flat surface's at normal incidence, and the colour is that of its mirror reflection in daylight. They and ε are means over polarisations. The film is free-standing and has that mean ε, and the sunlight is AM1.5G. The sphere is far smaller than the wavelength, and a value for a range is a mean over photon energy.", "The lowest plasmon is taken as the first energy at which ε₁ rises through zero with an ε₂ under 2, or under 5 if that zero is sharp. The strongest peak of energy loss can lie far higher. Over 8 eV ε₁ often grazes zero, so the plasmon can be many eV wide, and another zero could have counted. Its energy hasn't been tested against measurement."], "values": {"unscreened_plasma_energy_of_free_electrons_eV": 2.5, "lowest_plasmon_eV": 23.46, "interband_onset_eV": 0.5, "reflectance_percent": {"450 nm": 65, "550 nm": 63, "633 nm": 61, "650 nm": 61}, "permittivity_at_633_nm": {"ε1": 44, "ε2": 37}, "interband_ε2": {"0.5 eV": 1.0, "0.75 eV": 2.2, "1 eV": 2.1, "1.25 eV": 2.9, "1.5 eV": 13, "2 eV": 37, "3 eV": 40, "5 eV": 14}, "colour_CIELAB": {"L*": 83, "a*": -2, "b*": -2, "C*": 3}, "sunlight_absorbed_by_an_opaque_piece_percent": 43, "daylight_through_a_10_nm_film_percent": 7, "absorption_of_a_small_sphere_in_water_um2_per_um3": {"400 to 700 nm": 4.5, "700 to 1350 nm": 0.59}, "mean_interband_ε2_from_800_to_2500_nm": 3.9}, "structure": {"cell": {"a": 5.749}, "sites": [["Mn", "8c", 0.25, 0.25, 0.25], ["W", "4a", 0, 0, 0], ["Si", "4b", 0.5, 0.5, 0.5]], "relaxed_in": "r²SCAN", "starting_structure": "a calculated one from the Open Quantum Materials Database"}, "ground_state": {"method": "r²SCAN", "program": "dft", "energy_above_hull_meV_per_atom": 127, "magnetic_order": "none"}, "notes_on_the_results": {"notes": ["The mean ε₁ first rises through zero at 0.43 eV, but with an ε₂ of 8.1 that is too damped to count as a plasmon. The lowest zero that is sharp, or has little loss, is the plasmon at 23.46 eV.", "Up to 8 eV, the mean ε₂ of the transitions between bands has local peaks of 59 at 2.5 eV and 11 at 6.2 eV. It first reaches 1 at 0.50 eV. A clear window, in which it stays under 1 just above the plasmon, is looked for only where the plasmon lies under 5 eV.", "Between 0.5 and 5 eV, a small sphere of it in water absorbs with its most prominent peak at 4.76 eV, where its cross-section for each volume is 48 μm² per μm³ and ε is −3.4 + 11i. The sphere's plasmon needs ε₁ near −3.5 and a small ε₂."]}, "run_times": {"this_property": ["r²SCAN single point with independent-particle optics (4 atoms, 11×11×11 k-mesh, 57 bands, k·p interpolation between the k-points): 21 s on 4 vCPUs (AMD EPYC)."]}}